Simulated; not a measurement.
{"formula": "LiTaCoGa", "space_group": "F-43m", "property": "spin–orbit splittings at the band edges", "method": {"name": "r²SCAN with spin–orbit coupling", "program": "dft", "known_error": "In our tests on 11 semiconductors with no atom heavier than tellurium, r²SCAN's split-off energies were typically 5% under the measured ones (in Carrier and Wei, arXiv:cond-mat/0403409), while its gaps are usually too narrow, and its spin splittings have had only one test against measurement (Sakano et al., arXiv:1205.3005)."}, "notes": ["The bands, and so the gap, were made self-consistent with spin–orbit coupling, with no atom moved.", "The remaining notes are on the crystal's structure and ground state.", "r²SCAN puts the magnetic metals Cr, Fe and Co too low in energy beside many of their compounds, so one that has been made can seem unstable, most of all where that element is among its competing phases.", "In an intermetallic compound, boride, carbide or silicide of a transition metal, the gap in r²SCAN can be too wide as well as too narrow.", "With spin–orbit coupling a gap in r²SCAN is usually too narrow, so it needn't be nearer the real one than the gap without."], "structure": {"cell": {"a": 5.871}, "sites": [["Li", "4a", 0, 0, 0], ["Ta", "4c", 0.25, 0.25, 0.25], ["Co", "4b", 0.5, 0.5, 0.5], ["Ga", "4d", 0.75, 0.75, 0.75]], "relaxed_in": "r²SCAN", "starting_structure": "a calculated one from the Open Quantum Materials Database"}, "values": {"r²SCAN_gap_without_the_coupling_eV": 1.23, "r²SCAN_gap_with_the_coupling_eV": 1.12, "valence_top_at": "W", "conduction_bottom_at": "X", "valence_spin_splitting_meV": 160, "conduction_spin_splitting_meV": 0, "conduction_spin_splitting_coefficient_α_eV_Å": 0.07}, "ground_state": {"method": "r²SCAN", "program": "dft", "energy_above_hull_meV_per_atom": 45, "magnetic_order": "none"}, "notes_on_the_results": {"notes": ["Without the coupling, neither edge is a threefold level that lies clear of the other bands, so no split-off energy is given.", "Spins at the valence edge: the band's two branches lie 161 meV apart. The edge is a valley away from the k-points at which time reversal makes them meet, so it has no linear coefficient. Of such points the band comes nearest to the edge at L, 197 meV lower, near which its branches part by 2αk, with α of 0.13 eV Å across [1 1 1] and next to nothing along it.", "Spins at the conduction edge: the band's two branches lie within 1 meV of each other. Near X they part by 2αk, with a linear coefficient α of 0.07 eV Å across [1 0 0] and next to nothing along it. The spins turn the opposite way to k as k goes round the point, in Dresselhaus's pattern. Their component along any one axis makes up at most 50% of their squared length, with each direction of k weighted by its splitting squared. The points that are equivalent to it, or nearly, have other axes, and over them all the share is 33%. Rashba's pattern makes up 0% of the spins' squared length, with the same weights."]}, "run_times": {"this_property": ["r²SCAN+SOC single point with band energies (4 atoms, 6×6×6 k-mesh, with a search for the band edges over many further k-points): 11 s on 4 vCPUs (Intel Xeon)."]}}